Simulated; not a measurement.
{"material": "Y on 3C-SiC(001)", "family": "contacts to silicon carbide", "design": {"semiconductor": "3C-SiC", "face": "(001)", "contact": "Y"}, "name": "Y on 3C-SiC(001)", "semiconductor": "3C-SiC", "semiconductor_face": "(001)", "contact": "Y", "contact_structure": "hcp", "contact_space_group": "P6_3/mmc", "spin": "none, so any magnetic order is left out", "terminating_element": null, "segregated_element": null, "method": "Periodic cells of alternating semiconductor and contact, each with two interfaces and its own orientation of the contact, which takes the strain. The learned potential PET-MAD chose each cell's endings and arrangement. Our DFT code then relaxed all but the semiconductor's middle in r²SCAN (PAW, 480 eV). A barrier joins r²SCAN's Fermi level to the bulk's HSE06 band edges through the electrostatic potential in that middle, with spin–orbit coupling in the valence edge. It and the interface energy are means of the cell's two interfaces. The interface energy is against the bulk semiconductor and the strained contact, whose strain energy is the learned potential's, at the chemical potentials given, which are in the middle of any range that is left free, and against the pure element for any added atoms. That with no reservoir has each cell at the potentials that favour it least, of those that the two crystals allow. A relaxation has settled once its forces are under 0.12 eV/Å and the next step promises under 0.03 eV, or once they are under 0.35 eV/Å and two steps have gained under 0.03 eV.", "check_against_measurements": {"summary": "This method failed its comparison with measurements on such contacts. Against 8 published barriers of cleanly laid or reacted contacts on bare 6H-SiC, it was 0.39 eV off (root mean square), and 0.18 eV too high on average. Seven more, on oxygen-covered 3C-SiC, were 0.71 eV too low. Over all 15, the difference between two contacts was 0.51 eV off, which is worse than the 0.41 eV of predicting none, and had the right sign in only 12 of 23 pairs that differ by 0.2 eV or more. Most compounds, and interface energies, are unchecked. The calculated gaps are 0.11 to 0.14 eV under the measured ones in Hara's thesis (Kyoto University). So these values are this method's, and aren't known to be a real contact's.", "properties": {}}, "notes": ["with one cell, the barrier is that of the arrangement found, and another search could give a different one", "every interface is clean and at 0 K; the search lets the outer 3 to 4 Å of each crystal mix, which for a reactive metal can take up most or all of the contact, as that may be only 11 Å thick", "the search is short and can miss the lowest arrangement, and the barriers have no image lowering or band bending", "the k-mesh is shifted to leave out the zone's centre, so states at a band's very edge aren't sampled; a negative barrier means that the Fermi level lies in the band, and its size is rough", "VASP supplied the band edges' small steps from the k-mesh to the true extrema, and the spin–orbit shift"], "electron_barrier_eV": 0.5, "hole_barrier_eV": 1.73, "hse06_band_gap_eV": 2.22, "interface_energy_J_per_m2": 0.76, "interface_energy_with_no_reservoir_J_per_m2": 0.91, "values_are": "means over the cells", "cells_without_a_result": 0, "barrier_standard_error_eV": 0.27, "barrier_standard_error_is": "from the 0.27 eV by which such a contact's cells usually scatter", "chemical_potentials_against_the_elements_eV": {"Si": -0.36, "C": -0.36, "Y": 0.0}, "cells": [{"contact_face": "(0001)", "contact_strains_percent": [0.3, -3.5], "area_angstrom2": 56.9, "formula": "C57Si60Y30", "electron_barrier_eV": 0.5, "hole_barrier_eV": 1.73, "interface_energy_J_per_m2": 0.76, "rough_electron_barriers_at_the_semiconductors_upper_and_lower_faces_from_the_field_in_its_middle_eV": [0.58, 0.41], "k_mesh": [6, 4, 1], "largest_force_eV_per_angstrom": 0.109, "relaxation_settled": true, "thickest_mixed_layer_angstrom": 0.0, "contact_atoms": 30, "contact_atoms_over_3.6_angstrom_from_the_semiconductors": 20, "structure_from_the_learned_potential": {"lattice_angstrom": [[-6.157, 0.0, 0.0], [-3.079, -9.236, 0.0], [1.144, 3.704, 39.126]], "species": ["Y", "Y", "Y", "Y", "Y", "Y", "Y", "Y", "Y", "Y", "Si", "Si", "Si", "Si", "Si", "Si", "C", "C", "C", "C", "C", "C", "Si", "Si", "Si", "Si", "Si", "Si", "C", "C", "C", "C", "C", "C", "Si", "Si", "Si", "Si", "Si", "Si", "C", "C", "C", "C", "C", "C", "Si", "Si", "Si", "Si", "Si", "Si", "C", "C", "C", "C", "C", "C", "Si", "Si", "Si", "Si", "Si", "Si", "C", "C", "C", "C", "C", "C", "Si", "Si", "Si", "Si", "Si", "Si", "C", "C", "C", "C", "C", "C", "Si", "Si", "Si", "Si", "Si", "Si", "C", "C", "C", "C", "C", "C", "Si", "Si", "Si", "Si", "Si", "Si", "C", "C", "C", "C", "C", "C", "Si", "Si", "Si", "Si", "Si", "Si", "C", "C", "C", "C", "C", "C", "Si", "Si", "Si", "Si", "Si", "Si", "C", "C", "C", "Y", "Y", "Y", "Y", "Y", "Y", "Y", "Y", "Y", "Y", "Y", "Y", "Y", "Y", "Y", "Y", "Y", "Y", "Y", "Y"], "cartesian_positions_angstrom": [[-8.239, -6.527, -15.624], [-2.08, -2.684, -15.623], [-5.222, -8.204, -15.602], [-5.219, -1.002, -15.606], [-5.29, -4.603, -15.52], [-3.051, -4.602, -12.996], [-3.088, -8.396, -12.816], [-3.089, -0.813, -12.811], [-6.16, -6.369, -12.219], [-6.159, -2.852, -12.213], [-4.339, -4.613, -10.38], [-1.813, -4.613, -10.374], [-7.962, -7.769, -10.315], [-1.805, -1.458, -10.314], [-4.359, -7.767, -10.314], [-4.355, -1.46, -10.313], [-4.62, -3.06, -9.305], [-7.696, -6.167, -9.303], [-1.539, -3.058, -9.304], [-4.62, -6.165, -9.305], [-1.542, 0.005, -9.172], [-7.699, -9.231, -9.172], [-6.157, -3.074, -8.21], [-6.157, -6.154, -8.21], [-3.079, -6.167, -8.18], [-3.078, -3.06, -8.18], [-6.159, -9.202, -8.117], [-6.159, -0.024, -8.116], [-6.158, -4.615, -7.121], [-3.079, -4.614, -7.107], [-3.08, -7.689, -7.072], [-3.08, -1.538, -7.074], [-6.158, -7.659, -7.07], [-6.158, -1.568, -7.071], [-7.693, -4.615, -6.004], [-4.621, -4.615, -6.004], [-4.619, -7.683, -5.981], [-1.539, -1.548, -5.983], [-7.696, -7.683, -5.981], [-4.619, -1.548, -5.982], [-1.54, -3.084, -4.902], [-1.54, 0.001, -4.904], [-4.618, -3.084, -4.901], [-4.618, 0.001, -4.904], [-7.697, -6.147, -4.902], [-4.618, -6.147, -4.902], [-6.157, -6.157, -3.81], [-6.157, -3.079, -3.81], [-3.079, -6.157, -3.81], [-3.079, -3.079, -3.81], [-3.079, 0.0, -3.81], [0.0, 0.0, -3.81], [-6.157, -4.618, -2.721], [-6.157, -1.539, -2.721], [-3.079, -4.618, -2.721], [-3.079, -1.539, -2.721], [-6.157, -7.696, -2.721], [-3.079, -7.696, -2.721], [-4.618, -7.696, -1.633], [-4.618, -4.618, -1.633], [-7.696, -7.696, -1.633], [-1.539, -4.618, -1.633], [-1.539, -1.539, -1.633], [-4.618, -1.539, -1.633], [-4.618, -6.157, -0.544], [-4.618, -3.079, -0.544], [-7.696, -6.157, -0.544], [-1.539, -3.079, -0.544], [-1.539, 0.0, -0.544], [-4.618, 0.0, -0.544], [-3.079, -9.236, 0.544], [-3.079, -6.157, 0.544], [-6.157, -9.236, 0.544], [-6.157, -6.157, 0.544], [-6.157, -3.079, 0.544], [-3.079, -3.079, 0.544], [-3.079, -7.696, 1.633], [-3.079, -4.618, 1.633], [-6.157, -7.696, 1.633], [-6.157, -4.618, 1.633], [-6.157, -1.539, 1.633], [-3.079, -1.539, 1.633], [-4.618, -1.539, 2.721], [-7.696, -7.696, 2.721], [-1.539, -1.539, 2.721], [-4.618, -7.696, 2.721], [-4.618, -4.618, 2.721], [-1.539, -4.618, 2.721], [-7.696, -9.236, 3.81], [-7.696, -6.157, 3.81], [-4.618, -9.236, 3.81], [-4.618, -6.157, 3.81], [-4.618, -3.079, 3.81], [-1.539, -3.079, 3.81], [-3.08, -3.097, 4.9], [-6.156, -9.238, 4.891], [-6.156, -3.102, 4.909], [-3.078, -9.238, 4.891], [-3.08, -6.143, 4.9], [-6.156, -6.137, 4.909], [-6.151, -7.681, 5.961], [-6.152, -1.559, 5.962], [-3.08, -1.56, 5.964], [-3.079, -7.68, 5.964], [-3.084, -4.62, 6.034], [-6.16, -4.62, 6.069], [-7.689, -7.678, 7.027], [-1.533, -1.565, 7.028], [-4.617, -1.561, 7.042], [-4.616, -7.682, 7.041], [-1.572, -4.622, 7.173], [-4.594, -4.622, 7.176], [-7.682, -9.228, 8.041], [-1.525, -0.013, 8.042], [-7.706, -6.212, 8.223], [-1.551, -3.032, 8.223], [-4.609, -3.04, 8.253], [-4.606, -6.204, 8.254], [-6.133, -9.248, 9.092], [-6.134, 0.002, 9.092], [-6.167, -3.022, 9.33], [-6.165, -6.223, 9.331], [-3.062, -6.609, 9.354], [-3.065, -2.638, 9.356], [-6.182, -1.35, 10.408], [-6.185, -7.895, 10.409], [-6.266, -4.622, 10.477], [-4.056, -4.619, 11.507], [-4.085, -8.385, 11.648], [-4.085, -0.854, 11.649], [-7.136, -6.397, 11.976], [-0.977, -2.842, 11.976], [-5.023, -2.778, 14.814], [-5.022, -6.435, 14.815], [-2.019, -0.874, 14.828], [-8.178, -8.336, 14.831], [-2.007, -4.603, 14.906], [-4.077, -8.296, 17.732], [-7.147, -6.456, 17.717], [-4.078, -4.603, 17.728], [-0.993, -2.741, 17.728], [-4.067, -0.913, 17.721], [-8.135, -8.303, 20.62], [-5.064, -6.428, 20.632], [-1.982, -4.612, 20.626], [-5.058, -2.734, 20.624], [-1.999, -0.903, 20.673]]}, "structure_relaxed_in_r2scan": {"lattice_angstrom": [[-6.157, 0.0, 0.0], [-3.079, -9.236, 0.0], [1.159, 3.7, 39.086]], "species": ["Y", "Y", "Y", "Y", "Y", "Y", "Y", "Y", "Y", "Y", "Si", "Si", "Si", "Si", "Si", "Si", "C", "C", "C", "C", "C", "C", "Si", "Si", "Si", "Si", "Si", "Si", "C", "C", "C", "C", "C", "C", "Si", "Si", "Si", "Si", "Si", "Si", "C", "C", "C", "C", "C", "C", "Si", "Si", "Si", "Si", "Si", "Si", "C", "C", "C", "C", "C", "C", "Si", "Si", "Si", "Si", "Si", "Si", "C", "C", "C", "C", "C", "C", "Si", "Si", "Si", "Si", "Si", "Si", "C", "C", "C", "C", "C", "C", "Si", "Si", "Si", "Si", "Si", "Si", "C", "C", "C", "C", "C", "C", "Si", "Si", "Si", "Si", "Si", "Si", "C", "C", "C", "C", "C", "C", "Si", "Si", "Si", "Si", "Si", "Si", "C", "C", "C", "C", "C", "C", "Si", "Si", "Si", "Si", "Si", "Si", "C", "C", "C", "Y", "Y", "Y", "Y", "Y", "Y", "Y", "Y", "Y", "Y", "Y", "Y", "Y", "Y", "Y", "Y", "Y", "Y", "Y", "Y"], "cartesian_positions_angstrom": [[-8.241, -6.533, -15.647], [-2.073, -2.692, -15.643], [-5.244, -8.206, -15.649], [-5.235, -1.009, -15.65], [-5.302, -4.601, -15.624], [-3.095, -4.611, -13.008], [-3.035, -8.399, -12.803], [-3.036, -0.838, -12.803], [-6.169, -6.373, -12.274], [-6.174, -2.859, -12.272], [-4.393, -4.615, -10.388], [-1.777, -4.616, -10.401], [-7.913, -7.766, -10.337], [-1.756, -1.464, -10.335], [-4.394, -7.767, -10.348], [-4.394, -1.464, -10.348], [-4.617, -3.065, -9.298], [-7.699, -6.163, -9.298], [-1.542, -3.069, -9.298], [-4.617, -6.166, -9.298], [-1.537, 0.005, -9.181], [-7.694, -9.235, -9.181], [-6.158, -3.078, -8.206], [-6.158, -6.155, -8.207], [-3.08, -6.167, -8.176], [-3.079, -3.065, -8.176], [-6.155, -9.204, -8.126], [-6.155, -0.028, -8.127], [-6.158, -4.617, -7.108], [-3.079, -4.616, -7.094], [-3.078, -7.695, -7.071], [-3.078, -1.538, -7.07], [-6.157, -7.666, -7.066], [-6.157, -1.567, -7.066], [-7.692, -4.617, -6.001], [-4.623, -4.617, -6.002], [-4.618, -7.685, -5.984], [-1.538, -1.548, -5.984], [-7.696, -7.686, -5.984], [-4.618, -1.548, -5.984], [-1.54, -3.084, -4.898], [-1.539, 0.001, -4.901], [-4.617, -3.084, -4.898], [-4.618, 0.0, -4.901], [-7.697, -6.15, -4.898], [-4.617, -6.15, -4.898], [-6.157, -6.157, -3.81], [-6.157, -3.079, -3.81], [-3.079, -6.157, -3.81], [-3.079, -3.079, -3.81], [-3.079, 0.0, -3.81], [0.0, 0.0, -3.81], [-6.157, -4.618, -2.721], [-6.157, -1.539, -2.721], [-3.079, -4.618, -2.721], [-3.079, -1.539, -2.721], [-6.157, -7.696, -2.721], [-3.079, -7.696, -2.721], [-4.618, -7.696, -1.633], [-4.618, -4.618, -1.633], [-7.696, -7.696, -1.633], [-1.539, -4.618, -1.633], [-1.539, -1.539, -1.633], [-4.618, -1.539, -1.633], [-4.618, -6.157, -0.544], [-4.618, -3.079, -0.544], [-7.696, -6.157, -0.544], [-1.539, -3.079, -0.544], [-1.539, 0.0, -0.544], [-4.618, 0.0, -0.544], [-3.079, -9.236, 0.544], [-3.079, -6.157, 0.544], [-6.157, -9.236, 0.544], [-6.157, -6.157, 0.544], [-6.157, -3.079, 0.544], [-3.079, -3.079, 0.544], [-3.079, -7.696, 1.633], [-3.079, -4.618, 1.633], [-6.157, -7.696, 1.633], [-6.157, -4.618, 1.633], [-6.157, -1.539, 1.633], [-3.079, -1.539, 1.633], [-4.618, -1.539, 2.721], [-7.696, -7.696, 2.721], [-1.539, -1.539, 2.721], [-4.618, -7.696, 2.721], [-4.618, -4.618, 2.721], [-1.539, -4.618, 2.721], [-7.696, -9.236, 3.81], [-7.696, -6.157, 3.81], [-4.618, -9.236, 3.81], [-4.618, -6.157, 3.81], [-4.618, -3.079, 3.81], [-1.539, -3.079, 3.81], [-3.08, -3.094, 4.903], [-6.158, -9.239, 4.892], [-6.157, -3.097, 4.911], [-3.079, -9.232, 4.893], [-3.081, -6.142, 4.903], [-6.157, -6.139, 4.911], [-6.156, -7.685, 5.96], [-6.156, -1.551, 5.959], [-3.082, -1.558, 5.965], [-3.082, -7.678, 5.965], [-3.085, -4.618, 6.032], [-6.163, -4.618, 6.063], [-7.692, -7.674, 7.032], [-1.535, -1.562, 7.032], [-4.624, -1.557, 7.044], [-4.623, -7.679, 7.045], [-1.573, -4.618, 7.174], [-4.6, -4.618, 7.173], [-7.684, -9.226, 8.044], [-1.527, -0.011, 8.046], [-7.709, -6.21, 8.222], [-1.554, -3.026, 8.223], [-4.619, -3.036, 8.242], [-4.618, -6.199, 8.242], [-6.137, -9.253, 9.102], [-6.135, 0.016, 9.101], [-6.174, -3.024, 9.335], [-6.174, -6.212, 9.335], [-3.071, -6.577, 9.354], [-3.072, -2.657, 9.354], [-6.177, -1.35, 10.411], [-6.179, -7.887, 10.412], [-6.26, -4.618, 10.469], [-4.077, -4.616, 11.544], [-4.053, -8.38, 11.662], [-4.054, -0.852, 11.669], [-7.094, -6.409, 12.016], [-0.935, -2.824, 12.016], [-4.972, -2.78, 14.844], [-4.967, -6.438, 14.841], [-1.965, -0.868, 14.865], [-8.127, -8.34, 14.864], [-1.962, -4.595, 14.978], [-4.065, -8.295, 17.734], [-7.138, -6.459, 17.697], [-4.075, -4.613, 17.721], [-0.989, -2.725, 17.725], [-4.049, -0.924, 17.703], [-8.134, -8.306, 20.567], [-5.062, -6.436, 20.614], [-1.988, -4.625, 20.597], [-5.061, -2.74, 20.574], [-1.994, -0.916, 20.694]]}}], "notes_on_the_results": {"notes": ["the search could add or remove atoms at the chemical potentials given, as if from a reservoir, and the interface energy includes what that gained; had the two crystals been their only source, with pure elements left over, the same cells would give 0.91 J/m², or less if those elements reacted in turn"]}, "run_times": ["structure search with the learned potential PET-MAD (147 atoms): 677 s on 16 vCPUs (AMD EPYC).", "r²SCAN relaxation in our DFT code (147 atoms): 71 s on 16 vCPUs (AMD EPYC).", "r²SCAN single point in our DFT code (147 atoms): 536 s on 16 vCPUs (AMD EPYC)."]}